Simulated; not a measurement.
{"series": "Loss of nPr from MH2(nPr) as a radical, in the gas", "what_changes": "the central atom, M", "about": "These values are gathered from the members' own records, and the series may have further members that aren't given here. A pair of members is compared in the methods that have both. The methods disagree on it if two put it in opposite orders, each by more than any stated margin, and it's otherwise too close to tell if one is within that margin. Signs are counted likewise. A percentage is null where the mean size is within the margin. Agreement between methods doesn't show that they're right.", "quantities": [{"quantity": "the reaction's enthalpy at 298 K, in kJ/mol", "methods_and_checks": ["Single points, in Gaussian bases, on PBE0-D3(BJ) structures, with shared vibrational and spin–orbit terms. CCSD(T) is in a triple-zeta basis, with MP2's correction to quadruple zeta. A member may never have been made. The check that follows covers only the members that are marked as within it. On 36 measured main-group bond enthalpies (nearly all to H, halogens or alkyls, and none of them to Ga or In), ωB97M-V is off by a mean of 10 kJ/mol (3.1%), and passes the marks that were set beforehand."], "members": [{"member": "BH2(nPr)", "ωB97M-V": 436.5, "PBE0-D3(BJ)": 419.7, "r²SCAN-D4": 399.6, "ωB97M(2)": 433.8, "CCSD(T)": 424.5}, {"member": "AlH2(nPr)", "ωB97M-V": 331.9, "PBE0-D3(BJ)": 307.5, "r²SCAN-D4": 294.3, "ωB97M(2)": 329.2, "CCSD(T)": 322.5}, {"member": "GaH2(nPr)", "ωB97M-V": 298.7, "PBE0-D3(BJ)": 288.2, "r²SCAN-D4": 274.4, "ωB97M(2)": 305.5, "CCSD(T)": 305.3}, {"member": "InH2(nPr)", "ωB97M-V": 253.4, "PBE0-D3(BJ)": 240.2, "r²SCAN-D4": 223.8, "ωB97M(2)": 256.8, "CCSD(T)": 254.5}, {"member": "PH2(nPr)", "note": "It's within the check.", "ωB97M-V": 297.5, "PBE0-D3(BJ)": 286.0, "r²SCAN-D4": 266.6, "ωB97M(2)": 300.5, "CCSD(T)": 291.0}, {"member": "AsH2(nPr)", "note": "It's within the check.", "ωB97M-V": 253.6, "PBE0-D3(BJ)": 250.5, "r²SCAN-D4": 233.8, "ωB97M(2)": 264.0, "CCSD(T)": 257.6}, {"member": "SbH2(nPr)", "note": "It's within the check.", "ωB97M-V": 225.7, "PBE0-D3(BJ)": 222.0, "r²SCAN-D4": 205.0, "ωB97M(2)": 234.9, "CCSD(T)": 230.2}, {"member": "BiH2(nPr)", "ωB97M-V": 191.3, "PBE0-D3(BJ)": 189.4, "r²SCAN-D4": 173.2, "ωB97M(2)": 200.1, "CCSD(T)": 198.0}], "agreement": {"margin": 4.0, "all methods": {"on_each_member's_sign": {"agree": 8, "disagree": 0}, "on_each_pair's_order": {"agree": 26, "disagree": 0, "too_close_to_tell": 2}}, "PBE0-D3(BJ) against ωB97M-V": {"on_each_member's_sign": {"agree": 8, "disagree": 0}, "on_each_pair's_order": {"agree": 26, "disagree": 0, "too_close_to_tell": 2}, "mean_difference": -10.6, "mean_absolute_difference_as_percent_of_the_mean_size": 3.7, "mean_absolute_difference_in_changes_between_members_as_percent_of_their_mean_size": 10.5}, "r²SCAN-D4 against ωB97M-V": {"on_each_member's_sign": {"agree": 8, "disagree": 0}, "on_each_pair's_order": {"agree": 26, "disagree": 0, "too_close_to_tell": 2}, "mean_difference": -27.2, "mean_absolute_difference_as_percent_of_the_mean_size": 9.5, "mean_absolute_difference_in_changes_between_members_as_percent_of_their_mean_size": 10.6}, "ωB97M(2) against ωB97M-V": {"on_each_member's_sign": {"agree": 8, "disagree": 0}, "on_each_pair's_order": {"agree": 26, "disagree": 0, "too_close_to_tell": 2}, "mean_difference": 4.53, "mean_absolute_difference_as_percent_of_the_mean_size": 2.1, "mean_absolute_difference_in_changes_between_members_as_percent_of_their_mean_size": 7.1}, "CCSD(T) against ωB97M-V": {"on_each_member's_sign": {"agree": 8, "disagree": 0}, "on_each_pair's_order": {"agree": 26, "disagree": 0, "too_close_to_tell": 2}, "mean_difference": -0.625, "mean_absolute_difference_as_percent_of_the_mean_size": 2.2, "mean_absolute_difference_in_changes_between_members_as_percent_of_their_mean_size": 10.2}}}, {"quantity": "the length of the bond that breaks, in Å", "methods_and_checks": ["Relaxed in PBE0-D3(BJ), in the DFT code. On 33 measured gas-phase bond lengths, PBE0-D3(BJ) is off by a mean of 0.009 Å (0.5%), and passes the marks that were set beforehand."], "members": [{"member": "BH2(nPr)", "PBE0-D3(BJ)": 1.548}, {"member": "AlH2(nPr)", "PBE0-D3(BJ)": 1.959}, {"member": "GaH2(nPr)", "PBE0-D3(BJ)": 1.964}, {"member": "InH2(nPr)", "PBE0-D3(BJ)": 2.168}, {"member": "PH2(nPr)", "PBE0-D3(BJ)": 1.851}, {"member": "AsH2(nPr)", "PBE0-D3(BJ)": 1.973}, {"member": "SbH2(nPr)", "PBE0-D3(BJ)": 2.167}, {"member": "BiH2(nPr)", "PBE0-D3(BJ)": 2.261}]}]}